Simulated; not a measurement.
{"formula": "MgIrAs", "space_group": "Pnma", "property": "relaxed structure and formation energy", "method": {"name": "r²SCAN", "program": "our DFT code", "known_error": "On compounds other than oxides and halides in our tests, it missed measured formation enthalpies by 0.06 eV per atom and volumes by 1.6% on average. Its competing phases and elements may have used any of our builds. Put on one zero, their energies agreed within 0.13 meV per atom in nine of ten, but about one magnetic run in fifty ended in another state."}, "notes": ["A learned potential took the relaxation's first steps, and DFT finished it. No distortion of lower symmetry was looked for, except any that an order of spins or orbitals brings, so the crystal may be unstable against one.", "The values with spin–orbit coupling rest on a further run, with no atom moved. All the others leave it out. In our tests on six compounds, our DFT code and VASP differed by 0.01 eV per atom on average in the coupling's effect on the formation energy.", "The hull is built from a list of measured and predicted phases of these elements, in the same method. Most of those were relaxed by a learned potential and then loosely by DFT, which in a few left the potential's cell as it was.", "In our tests the cohesive energies of 22 transition metals missed by 0.4 eV per atom on average, and a compound carries its elements' errors in proportion.", "The states at the Fermi level are averaged over about 0.1 eV.", "The formation energy is relative to hcp Mg, fcc Ir and black As (not its usual form).", "Our list of phases has no other structure of this formula, so none was compared."], "structure": {"cell": {"a": 6.517, "b": 4.144, "c": 7.289}, "sites": [["Mg", "4c", 0.0173, 0.25, 0.175], ["Ir", "4c", 0.1589, 0.25, 0.5519], ["As", "4c", 0.2864, 0.25, 0.8706]], "relaxed_in": "r²SCAN", "before_relaxation": {"source": "a calculated one from the Alexandria database", "space_group": "Pnma", "cell": {"a": 6.56, "b": 4.243, "c": 7.298}, "sites": [["Mg", "4c", 0.0157, 0.25, 0.1756], ["Ir", "4c", 0.1584, 0.25, 0.5479], ["As", "4c", 0.286, 0.25, 0.8707]]}}, "values": {"formation_energy_eV_per_atom": -0.471, "energy_above_hull_meV_per_atom": 92, "cohesive_energy_eV_per_atom": 4.37, "band_gap_eV": 0.0, "states_at_fermi_level_per_eV_per_atom": 0.32, "unenhanced_sommerfeld_coefficient_mJ_per_K2_per_mol_of_atoms": 0.76, "density_g_per_cm3": 9.84, "volume_Å3_per_atom": 16.4, "magnetic_order": "none", "formation_energy_with_spin_orbit_eV_per_atom": -0.458, "band_gap_with_spin_orbit_eV": 0.0, "states_at_fermi_level_with_spin_orbit_per_eV_per_atom": 0.34, "dimensions_of_bonding": 3, "is_polar": false, "nearest_neighbours_Å": {"Ir–As": 2.47, "Mg–As": 2.82}, "neighbours": {"Mg": "5 As (2 at 2.82, 1 at 2.83 and 2 at 2.88 Å) and 6 Ir (1 at 2.86, 1 at 2.90 and 4 at 3.09 Å)", "Ir": "4 As (1 at 2.47, 2 at 2.48 and 1 at 2.49 Å), 6 Mg (1 at 2.86, 1 at 2.90 and 4 at 3.09 Å) and 2 Ir at 3.03 Å", "As": "4 Ir (1 at 2.47, 2 at 2.48 and 1 at 2.49 Å) and 5 Mg (2 at 2.82, 1 at 2.83 and 2 at 2.88 Å)"}, "shortest_distances_of_other_pairs_Å": {"Mg–Mg": 3.29}, "lowest_mixture_of_other_formulas": [{"formula": "Mg3As2", "space_group": "Ia-3", "share_of_atoms": 0.417, "formation_energy_eV_per_atom": -0.794, "structure_is_from": "the Materials Project"}, {"formula": "MgIr3", "space_group": "Imm2", "share_of_atoms": 0.333, "formation_energy_eV_per_atom": -0.28, "structure_is_by_analogy": true}, {"formula": "IrAs2", "space_group": "P2_1/c", "share_of_atoms": 0.25, "formation_energy_eV_per_atom": -0.555, "structure_is_from": "the Materials Project"}], "energy_above_that_mixture_meV_per_atom": 92}, "notes_on_the_results": {"notes": ["Through its 5 As, Mg shares edges with 6 Mg and 6 Ir, and corners with 8 Mg (Mg–As–Mg 133 to 141°) and 8 Ir. Through its 4 As, Ir shares edges with 6 Mg and 2 Ir, and corners with 8 Mg and 8 Ir (Ir–As–Ir 113 to 123°).", "No lower state came from starting with parallel spins."]}, "run_times": {"relaxation_and_ground_state": ["The learned potential PET-MAD, first guess at the structure, which DFT may not use (12 atoms): 14 s on 4 vCPUs (AMD EPYC).", "Our DFT code, r²SCAN single point, 5 runs (12 atoms): from 19 s (168 k-points, light settings) to 51 s (450 k-points) on 4 vCPUs (Intel Xeon), summing to 2.8 min.", "Our DFT code, r²SCAN relaxation (12 atoms, 210 k-points, 8 steps): 21 s on 16 vCPUs (Intel Xeon).", "Our DFT code, r²SCAN single point with band energies (12 atoms, 224 k-points, bands at 222 k-points): 15 s on 16 vCPUs (Intel Xeon).", "Our DFT code, r²SCAN single point with density of states (12 atoms, 108 k-points, 864-point k-mesh for the density of states): 11 s on 16 vCPUs (Intel Xeon).", "Our DFT code, r²SCAN+SOC single point with density of states (12 atoms, 108 k-points, 864-point k-mesh for the density of states): 56 s on 16 vCPUs (Intel Xeon).", "Together these used 40 vCPU-minutes."]}}